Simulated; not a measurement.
{"formula": "CsYbCl3", "space_group": "Pm-3m", "property": "band gap under pressure", "method": {"name": "r²SCAN+rVV10, from cells of slightly less and more volume with the shape and atoms relaxed, at 0 K", "program": "dft", "known_error": "In our tests of r²SCAN on nine mostly stiff crystals without moments, the gap's dE/d ln V was on average 1.0 eV from the measured one and its dE/dP 7 meV per GPa, though a soft crystal's error per GPa can be many times that."}, "notes": ["The remaining notes are on the crystal's structure and ground state.", "r²SCAN binds trivalent Yb too weakly, by about 0.6 eV for each Yb atom beyond its usual error, and divalent YbCl₂ by 0.4, in our tests against measurement.", "r²SCAN puts ytterbium's filled 4f states too high, so the real gap may be much wider than r²SCAN's.", "With spin–orbit coupling a gap in r²SCAN+rVV10 is usually too narrow, so it needn't be nearer the real one than the gap without."], "caution": "Some of these results are doubtful; see the notes after them.", "structure": {"cell": {"a": 5.361}, "sites": [["Cs", "1a", 0, 0, 0], ["Yb", "1b", 0.5, 0.5, 0.5], ["Cl", "3c", 0, 0.5, 0.5]], "relaxed_in": "r²SCAN+rVV10", "starting_structure": "a calculated one from the Materials Project"}, "values": {"gap_slope_with_pressure_meV_per_GPa": 98.9, "gap_slope_with_log_volume_eV": -3.04, "least_direct_gap_slope_with_log_volume_eV": -3.04, "hydrostatic_bulk_modulus_GPa": 30.8}, "ground_state": {"method": "r²SCAN+rVV10", "program": "dft", "energy_above_hull_meV_per_atom": 0, "band_gap_eV": 1.02, "band_gap_with_spin_orbit_eV": 0.49, "magnetic_order": "none"}, "notes_on_the_results": {"notes": ["With 2% less and more volume (steps of 0.02 in ln V), and the shape and atoms relaxed, the pressure changes by +0.64 and −0.59 GPa, which is a bulk modulus of 30.8 GPa.", "The r²SCAN+rVV10 gap changes by +64 meV when squeezed and by −58 meV when stretched, so dE/d ln V is −3.04 eV and dE/dP is 98.9 meV per GPa.", "The gap stays direct, so the least direct gap has nearly the same slope.", "Spin–orbit coupling more than halves the gap in r²SCAN+rVV10, so these values, which leave it out, may be far off."]}, "run_times": {"this_property": ["r²SCAN+rVV10 relaxation in a fixed cell, 3 runs (5 atoms, 256 k-points, 1 step): 10 to 11 s each on 4 vCPUs (AMD EPYC), summing to 31 s.", "r²SCAN+rVV10 single point with band energies, 3 runs (5 atoms): from 5 s (54 k-points, bands at 14 k-points) to 8 s (128 k-points, bands at 18 k-points) on 4 vCPUs (AMD EPYC), summing to 18 s.", "Together these used 3.3 vCPU-minutes."]}}